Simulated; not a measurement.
{"film": "Ti5Si3", "face": "Ti₅Si₃(0001)", "precursor": "TiI4", "co_reactants": ["SiCl4", "H2"], "about": "A calculated cycle of thermal atomic layer deposition (ALD), in growth on one face of the film itself, so it says nothing of nucleation on another material. Its values are calculated, and use a measurement only where they say so. The precursor and the process may never have been tried, and volatility wasn't calculated. * marks an adsorbed species, (g) a gas and (s) a solid. Formulas show which atoms are joined, and no multiple bonds.", "caveat": "In rev-vdW-DF2's tests of this slab with Cl, CO and an adatom, a finer k-mesh than the energies' moved an energy of adsorption by up to 0.005 eV (0.2%), and more held layers by 0.08 eV (3.8%), where the percentages are of those energies' mean size. The moments lie in the slab's held underside, and the calculated crystal has none. They vary by a few μB a cell with the method and the k-mesh, at little cost in energy. r²SCAN+rVV10 would make the clean slab a stronger magnet, and 10 meV an atom lower than without spin, but that state isn't used.", "series": ["Thermal ALD on Ti₅Si₃(0001) with SiCl4 and then H2, in which the metal's precursor changes", "Thermal ALD on Ti₅Si₃(0001) from TiI4, in which the co-reactant changes", "Thermal ALD from TiI4 and SiCl4 and then H2, in which the film or its face changes"], "conditions": "TiI4 at 10 Pa for 2 s, then SiCl4 at 100 Pa for 10 s, then H2 at 100 Pa for 10 s, each followed by 5 s in vacuum.", "method": {"slab": "The slab was cut from the crystal at rev-vdW-DF2's lattice (a = 7.444, c = 5.105 Å), and is 7.7 Å thick, with its lowest 53% of atoms held and Si and Ti outermost. In rev-vdW-DF2 it had the lowest surface energy of 13 endings of 3 low-index faces that aren't polar, each in its smallest cell, at chemical potentials midway between those of the film's equilibria with its two neighbouring solids. It's a magnet in rev-vdW-DF2, with up to 0.3 μB on an atom, and the learned potentials that proposed its structures take no spin.", "dft": "Plane-wave PAW DFT in our DFT code. Each adsorbed fragment and each step was calculated alone on a slab about 11 to 14 Å wide. Learned potentials proposed poses and paths, and rev-vdW-DF2 gave the structures and the adsorbates' harmonic vibrations. r²SCAN+rVV10, optB88-vdW and RPBE are single points on those. optB88-vdW is close kin to rev-vdW-DF2, so their agreement shows little. RPBE has no dispersion, and can leave a molecule unbound on those structures, which acts as a false barrier to its landing, so its kinetics means little for bulky precursors. r²SCAN+rVV10 would make this slab a magnet, so for states with a moment it ran without spin, and rev-vdW-DF2's change with spin was added. ", "network": "The steps were listed by rule: the loss of each ligand, the scissions of small fragments, chosen transfers of H and of ligands, and the ways to volatile products. A step outside that list may be faster. A metal complex or silane that any of our cycles doses is taken only in the pose in which it lands, even where a step makes it on the face. Some have a form that is lower by 0.2 to about 2 eV, so such a step can be far too slow.", "rates": "Harmonic transition-state theory, on the adsorbates' own modes less a saddle's lowest, with those under 50 cm⁻¹ raised to that, and ideal gases with their full entropy. There's no tunnelling, and equivalent paths count once. Diffusion and a molecule's landing in its adsorbed state are assumed to have no barrier. An atom joins or leaves a solid, with no barrier, as a bare adatom. On a flat face a lone one usually lies well above the solid, so the last ligand may leave more easily at a real step or island. A metal atom can also do so with one of the face's O, as at a kink, and in a further run with one halogen. Either can give etching, which may or may not be real. Where DFT's layers of a compound film's own elements, or of Al or Zn, gather into islands, atoms also pass straight between those and the solids, which can speed etching as well as growth, though a step's values are a lone adatom's. Other atoms first have to leave theirs.", "simulation": "Our own mean-field rate equations, with 15 sites a nm² and nothing fitted to measurements, ran from the clean face for up to 100 cycles. Residues can go on building up for thousands, so even a growth that isn't marked as still changing may later fall, or stop. By-products never return, one with a metal, Si or B but no C or H leaves no faster than its vapour pressure in that functional allows (where it isn't also a reactant, and the calculated solids and 100 Pa of O2 can make it up; RPBE's is often many powers of ten above the others', and can give false etching), and the face keeps its structure. In a cycle, residues stay on top and block the face, and a solid that their chemical potentials favour is only noted. The precursor was also run by itself, on the steps that all its cycles on this face share, and once more with its metal's carbides, nitrides, oxides and phosphides free to grow and one atomic layer of the film within reach. Any carbon of its own can also become graphite, with no barrier, in a third such run, and in no other. In those three its own O, and its N except on a nitride, are crowded as its other fragments are. No other solid has a surface of its own, so the model can miss the growth of an oxide that ends a real window. The cycles ended sooner only where they repeated exactly, or were very slow to integrate. Any others are marked as still changing if their deposit varied by over 5% plus 0.005 atoms a nm² in the last 30, unless they swing. A swing's mean can depend on the time steps. The metal and each calculated compound of the film's two elements can grow, with no barrier to nucleation or to mixing, though a bare metal atom reaches a compound only through its pure solid, and one atomic layer of the earlier film can react in each cycle, or in the whole of a reactant's run by itself. Many windows rest on that depth. Si or B that nothing takes up stays adsorbed, so its dose limits itself by assumption. Bare foreign adatoms that are under 1e-20 a site name no solid, unless the face also holds islands of them, or bare carbon chains. A gas whose solids weren't calculated is assumed to have another halide's vapour pressure: TiI3 takes TiBr3's. In rev-vdW-DF2 at 300 °C, 37 pairs of one metal's like chlorides, bromides and iodides, of which at least one was under 100 Pa, differed by a mean 0.8 powers of ten (6% of the free energy of vaporisation), and Mo's and Rh's fluorides by up to 4.", "crowding": "A fragment's binding weakens as in DFT's layers of it, or of one with the same two or more atoms other than H, and steeply beyond the densest, which a small cell can make too sharp for a large ligand. Any other, and NH3, is raised by the layer's spreading pressure times its van der Waals footprint, and if it's volatile by at most its binding. Any attraction in DFT's layers is left out, unless single atoms gather into islands. A gas with a calculated vapour pressure counts as volatile above 1e-4 Pa, a sharp switch that can itself start or stop the growth. Only this cycle's own layers lend their curves, so another cycle on this face may crowd the same fragment differently. A molecule that may lie on top of the layer takes almost no room, so one that evaporates slowly can pile up past a layer. A metal complex's saddle is raised as its reactants are, and any other by the mean of its two sides. There are no hydrogen bonds between unlike species, so NH3 and H2O are hindered too much. In 5678 of our rev-vdW-DF2 calculations of a fragment or a saddle in a layer of another, made after this rule was chosen, the mean rise was 0.52 eV, and 0.80 eV by this rule, whose mean error was 0.50 eV (77% of the rises' mean size). 40% of those layers were of O, CO, Cl or F, and 75% on pure metals. A full layer can jam, since a step's products need their whole size in it, which can give a false lack of growth. Growth can be very sensitive to those sizes: making one residue 7% smaller cut one cycle's a hundredfold, and giving fragments that differ only in H their own sizes, in place of one, moved some onsets by over 200 K, in several functionals alike. The model also assumes that H crowds only H, that bare metal atoms crowd only each other, that a co-reactant's own O, N, halogen, Si, B, Al or Zn species crowd only each other (but for O beside a halide or oxide precursor), and that all the rest crowd each other. In DFT's layers those groups do crowd each other. The assumption stands in for a real layer's defects and for reactions on top of it, so the groups' amounts can add up to more than a real face holds. One further run has a single group."}, "checks_against_measurements": ["This model missed our pass mark against published processes (70% of each outcome right, and temperatures within 50 K, better than guessing their median and 75% in order). So did an earlier version, whose cases guided its changes. It ran at its own doses, on flat faces, and is fitted to no case, but wasn't built blind to any. Growth counted, self-limited or not, at any temperature that the paper tried, unless one foreign solid stayed favoured. The figures are rev-vdW-DF2's. Its new cases are too few for a pass. Of 6 processes that grew the metal, it grew it in 3, but all of those are just old cases with one more dose. In 6 that grew an oxide or a nitride, it grew no metal, but nothing else either. For 7 precursors, its temperatures of decomposition were a mean 219 K from the published ones (42% of the absolute temperature; +162 K with its sign), or 120 K (23%; +40 K) if their carbon can become graphite, against 85 K for guessing their median. Many of the published ones are only upper bounds, and one is disputed. On the old cases, which are no test of the changes, it grew the metal in 19 of the 24 that did (RPBE in 4, and rev-vdW-DF2 in 2 if every adsorbate crowds every other), and wrongly in 3 of the 11 that didn't. It was off by 78 K (16%; +58 K) in 18 lowest reported temperatures of growth, against 47 K for guessing, and by 267 K (50%; +255 K) in 8 of decomposition, or 126 K (24%; +37 K) with graphite, against 86 K. Temperatures outside 50 to 650 °C count as those ends, and without graphite 9 of the 15 precursors didn't decompose below 650 °C. Most of the processes that grew the metal burn the ligands of Ru, Rh or Ir, and none confirms the model's growth from a chloride, or of a silicide or an aluminide.", "The model also missed our pass mark on published processes for Co, Cu, Ni, Pt, W and four nitrides, with no silicide or aluminide among them. They were listed beforehand, but the model was then changed after runs on closely related cycles, and a few weren't calculated. In rev-vdW-DF2 it grew the metal in 13 of 15 that did (7 if every adsorbate crowds every other, and 4 in RPBE), though two of those were only a Cu precursor's own decomposition. The count stayed at 13 until more of nitrogen's steps were added, which made it 14, but that came after these results had been seen, so the gain is no test. It grew the metal in just 2 of 12 more that had been set aside as poorer tests. It grew a conducting nitride in 2 of 10 that did, and only from 450 °C. Of 28 that gave an oxide, another nitride or nothing, it wrongly grew the conductor in 11 (4 with that crowding), and nothing in 14. With O₂ or O₃ as the only co-reactant, all 12 processes of Co, Cu, Ni and W really gave oxides, but it gave the metal in 7. It was off by a mean 122 K (23% of the absolute temperature; +89 K with its sign) in 11 lowest reported temperatures of growth, most of all on the nitrides, against 79 K for guessing their median. In 11 temperatures of decomposition, many only bounds and none on Cu or Ni, it was off by 264 K (51%; +264 K), or 135 K (26%; +84 K) with graphite, against 66 K. Those figures count as 650 °C the 2 that didn't grow below that, and the 7 that didn't decompose (1 with graphite).", "Against the tabulated enthalpies of 26 whole reactions of 12 precursors (halides, carbonyls and RuO₄), for each molecule of precursor, the mean absolute error was 1.57 eV (47% of the mean size) in rev-vdW-DF2, 1.59 (47%) in r²SCAN+rVV10, 1.94 (57%) in optB88-vdW and 1.76 (52%) in RPBE. Every one was too far uphill in every method, so the methods' spread doesn't show this error. VASP repeated three of them in all but RPBE, and was a further 0.05 to 0.36 eV uphill (2% to 13% of the error). In rev-vdW-DF2, 93 differences between them of over 0.3 eV (5.1 on average) were 15% off, and 95% had the right sign. So rev-vdW-DF2 missed our pass mark (0.5 eV and 15%). For 3 that burn two precursors' ligands, the mean absolute error was 5.53 eV (8.9% of the mean size) in rev-vdW-DF2, 4.46 (7.1%) in r²SCAN+rVV10, 5.67 (9.1%) in optB88-vdW and 4.88 (7.8%) in RPBE. So rev-vdW-DF2 missed our pass mark (the same).", "Against 15 barriers of small molecules on Ru, Rh, Ir and NiAl, derived from measurements (three are those of functionals that match molecular beams, one of them RPBE), the mean absolute error was 0.41 eV (46% of the mean size) in rev-vdW-DF2, 0.50 (55%) in r²SCAN+rVV10, 0.35 (39%) in optB88-vdW and 0.16 (18%) in RPBE. On average rev-vdW-DF2 put the 7 from the gas 0.56 eV (77%) too low, the 5 splittings on the surface 0.29 eV (31%) too low and the 3 recombinations 0.28 eV (22%) too high. In rev-vdW-DF2, 29 differences between them of over 0.2 eV (0.87 on average) were 58% off, and 86% had the right sign. So rev-vdW-DF2 missed our pass mark (0.2 eV and 25%, with differences under 50% off and 85% right in sign). RPBE met it. Trends between faces are barely tested. No measured case had a halogen, a precursor or a large ligand, or was on Mo or a silicide.", "Against 9 binding energies of H, O and small molecules on Ru, Rh and Ir, derived from measurements, the mean absolute error was 0.33 eV (29% of the mean size) in rev-vdW-DF2, 0.49 (43%) in r²SCAN+rVV10, 0.33 (29%) in optB88-vdW and 0.29 (25%) in RPBE. In rev-vdW-DF2, all of them were too strong. RPBE's error is mostly that of NH₃ and two alkanes, which it binds too weakly or not at all. In rev-vdW-DF2, 7 differences between them of over 0.2 eV (0.61 on average) were 25% off, and 100% had the right sign. So rev-vdW-DF2 missed our pass mark (0.2 eV and 25%, with differences under 50% off and 85% right in sign). Trends between faces are barely tested. No measured case had a halogen, a precursor or a large ligand, or was on Mo or a compound."], "this_network": {"fragments": 48, "steps": {"with a saddle": 49, "with no saddle on their lowest proposed path": 9, "with an estimated top": 5, "dropped, since a fragment of theirs falls apart by itself": 4, "left out for want of a value": 2}, "layers": 8, "left_out": ["TiI* + H* → Ti* + HI*", "TiI2* + H* → TiI* + HI*"]}, "how_steps_are_given": "Each functional's list is the reaction energy and the barrier (electronic, in eV), and log10 of the rate constant per second at 200, 300 and 400 °C. All are for the bare face, and count from reactants that lie apart, so crowding changes them. A rate is the constant times each reactant's coverage, and a landing's is for one site at its dose's pressure. The bonds and the prefactor are rev-vdW-DF2's, and the prefactor goes with the electronic barrier at 300 °C. The lists of fastest steps rank only scissions, chosen transfers and desorption, and not additions or most other reverse steps, which may be faster.", "cycle": {"simulation": "rev-vdW-DF2's at 400 °C", "outcome": "etching; a dose converts or removes nearly all of the main solid within reach, so the amounts may depend on that assumed depth", "route": "A closed route for one unit of film, which doesn't run at any useful rate. It's pieced together from the commonest steps in any of that simulation's cycles, with a preference for taking up a co-reactant and for ordinary by-products.", "net": {"reaction": "5 TiI4(g) + 23 SiCl4(g) + 16 H2(g) → Ti5Si3(s) + 20 SiCl3I(g) + 32 HCl(g)", "electronic energy, and free energy at 200, 300 and 400 °C with each gas at 1 bar, in eV": {"rev-vdW-DF2": [28.23, 21.03, 19.52, 18.02], "r²SCAN+rVV10": [30.26, 23.06, 21.55, 20.05], "optB88-vdW": [30.51, 23.32, 21.8, 20.31], "RPBE": [26.8, 19.61, 18.09, 16.6]}, "agreement": "The functionals agree on the sign at 300 °C, where they differ by up to 3.71 eV, or 18% of its mean size.", "by_other_methods": {"about": "Enthalpy at 298 K, partly from measurement. The gases and the solid's free atoms are in each method, in Gaussians, with rev-vdW-DF2's vibrations. The atoms condense by their elements' measured enthalpies of sublimation (CRC Handbook, 2000), and a compound forms from its elements in rev-vdW-DF2. It has no spin–orbit coupling, whose lowering of a heavy atom would put deposition further downhill. No rate or simulation uses it. Against the tabulated enthalpies of 12 reductions of gaseous halides and oxides by H₂, the mean absolute error was 0.46 eV (20% of the mean size) in ωB97M-V, 0.55 (23%) in ωB97M(2) and 0.35 (15%) in CCSD(T). So ωB97M-V missed our pass mark (0.5 eV and 15%). On the 26 reactions by which the slabs' methods were checked, the mean absolute error was 0.72 eV (21% of the mean size) in ωB97M-V, 0.85 (25%) in ωB97M(2) and 0.32 (9.4%) in CCSD(T). On the 3 that burn ligands, the mean absolute error was 1.68 eV (2.7% of the mean size) in ωB97M-V, 1.68 (2.7%) in ωB97M(2) and 0.32 (2.1%) in CCSD(T) (on the 1 that gave a value). No scored case had Rh or Ir.", "enthalpy_at_25_°C_eV": {"CCSD(T)": 26.31, "ωB97M-V": 22.43, "ωB97M(2)": 26.93}}}, "doses": [{"dose": "TiI4", "sum": "4/3 Ti5Si3(s) + 5 TiI4(g) → Ti5Si4(s) + 20/3 TiI3*", "steps": [{"step": "TiI4(g) → TiI4*", "times": "5", "rev-vdW-DF2": [-3.63, 0.0, 3.5, 3.5, 3.5], "r²SCAN+rVV10": [-3.75, 0.0, 3.5, 3.5, 3.5], "optB88-vdW": [-3.55, 0.0, 3.5, 3.5, 3.5], "RPBE": [-1.66, 0.0, 3.5, 3.5, 3.5]}, {"step": "TiI4* → TiI3* + I*, with no saddle by assumption", "times": "5", "note": "Many starts of TiI4* fell apart as they relaxed on the learned potential PET-MAD, so the simulation lets it split and rejoin with no saddle, beside any path that has one. DFT didn't test that.", "reaction_energy_eV": {"rev-vdW-DF2": -2.18, "r²SCAN+rVV10": -2.31, "optB88-vdW": -2.14, "RPBE": -2.34}}, {"step": "1/3 Ti5Si3(s) → 5/3 Ti(s) + Si*", "reaction_energy_eV": {"rev-vdW-DF2": 1.81, "r²SCAN+rVV10": 2.02, "optB88-vdW": 1.73, "RPBE": 1.91}}, {"step": "Ti(s) → Ti*", "times": "5/3", "reaction_energy_eV": {"rev-vdW-DF2": 0.0, "r²SCAN+rVV10": 0.03, "optB88-vdW": 0.03, "RPBE": -0.03}}, {"step": "Ti* + I* → TiI*", "times": "5/3", "rev-vdW-DF2": [0.4, 0.5, 7.3, 8.2, 8.9], "r²SCAN+rVV10": [0.4, 0.52, 7.1, 8.1, 8.8], "optB88-vdW": [0.36, 0.47, 7.6, 8.5, 9.1], "RPBE": [0.2, 0.37, 8.6, 9.3, 9.8], "bonds_at_the_saddle": "Ti–I 2.94 Å", "log10_prefactor": 12.6}, {"step": "TiI* + I* → TiI2*", "times": "5/3", "rev-vdW-DF2": [0.55, 0.59, 6.2, 7.3, 8.1], "r²SCAN+rVV10": [0.57, 0.62, 5.9, 7.0, 7.9], "optB88-vdW": [0.5, 0.55, 6.6, 7.7, 8.4], "RPBE": [0.43, 0.51, 7.1, 8.1, 8.7], "bonds_at_the_saddle": "Ti–I 2.92 Å", "log10_prefactor": 12.5}, {"step": "TiI2* + I* → TiI3*", "times": "5/3", "rev-vdW-DF2": [0.57, 0.61, 6.0, 7.1, 7.9], "r²SCAN+rVV10": [0.59, 0.64, 5.8, 7.0, 7.8], "optB88-vdW": [0.53, 0.58, 6.4, 7.5, 8.2], "RPBE": [0.5, 0.58, 6.4, 7.4, 8.2], "bonds_at_the_saddle": "Ti–I 2.93 Å", "log10_prefactor": 12.5}, {"step": "Ti5Si3(s) + Si* → Ti5Si4(s)", "reaction_energy_eV": {"rev-vdW-DF2": -0.73, "r²SCAN+rVV10": -0.78, "optB88-vdW": -0.71, "RPBE": -0.79}}]}, {"dose": "SiCl4", "sum": "Ti5Si4(s) + 20/3 TiI3* + 23 SiCl4(g) → 7/3 Ti5Si3(s) + 20 SiCl3I(g) + 32 Cl*", "steps": [{"step": "SiCl4(g) → SiCl4*", "times": "23", "rev-vdW-DF2": [-2.35, 0.0, 4.8, 4.8, 4.7], "r²SCAN+rVV10": [-2.31, 0.0, 4.8, 4.8, 4.7], "optB88-vdW": [-2.35, 0.0, 4.8, 4.8, 4.7], "RPBE": [-0.93, 0.0, 4.8, 4.8, 4.7]}, {"step": "SiCl4* → SiCl3* + Cl*", "times": "23", "rev-vdW-DF2": [-2.46, 0.02, 12.2, 12.2, 12.3], "r²SCAN+rVV10": [-2.62, 0.03, 12.1, 12.1, 12.1], "optB88-vdW": [-2.39, 0.0, 12.3, 12.3, 12.3], "RPBE": [-2.21, 0.0, 12.3, 12.3, 12.3], "bonds_at_the_saddle": "Cl–Si 2.79 Å", "log10_prefactor": 12.4}, {"step": "SiCl3* → SiCl2* + Cl*", "times": "3", "rev-vdW-DF2": [-1.49, 0.63, 6.4, 7.5, 8.3], "r²SCAN+rVV10": [-1.47, 0.8, 4.5, 6.0, 7.0], "optB88-vdW": [-1.48, 0.59, 6.8, 7.8, 8.6], "RPBE": [-1.27, 0.67, 5.9, 7.2, 8.0], "bonds_at_the_saddle": "Si–Cl 3.09 Å", "log10_prefactor": 13.0}, {"step": "TiI3* → TiI2* + I*", "times": "20/3", "rev-vdW-DF2": [-0.57, 0.04, 11.8, 11.9, 12.0], "r²SCAN+rVV10": [-0.59, 0.05, 11.8, 11.9, 11.9], "optB88-vdW": [-0.53, 0.05, 11.7, 11.8, 11.9], "RPBE": [-0.5, 0.08, 11.4, 11.6, 11.7], "bonds_at_the_saddle": "Ti–I 2.93 Å", "log10_prefactor": 12.3}, {"step": "SiCl2* → SiCl* + Cl*", "times": "3", "rev-vdW-DF2": [-0.86, 0.64, 6.3, 7.5, 8.3], "r²SCAN+rVV10": [-0.87, 0.63, 6.3, 7.5, 8.3], "optB88-vdW": [-0.82, 0.59, 6.7, 7.8, 8.6], "RPBE": [-0.66, 0.44, 8.3, 9.1, 9.7], "bonds_at_the_saddle": "Si–Cl 3.13 Å", "log10_prefactor": 13.1}, {"step": "TiI2* → TiI* + I*", "times": "20/3", "rev-vdW-DF2": [-0.55, 0.05, 11.7, 11.8, 11.9], "r²SCAN+rVV10": [-0.57, 0.06, 11.6, 11.7, 11.8], "optB88-vdW": [-0.5, 0.05, 11.7, 11.8, 11.9], "RPBE": [-0.43, 0.08, 11.4, 11.5, 11.7], "bonds_at_the_saddle": "Ti–I 2.92 Å", "log10_prefactor": 12.2}, {"step": "Ti5Si4(s) → Ti5Si3(s) + Si*", "reaction_energy_eV": {"rev-vdW-DF2": 0.73, "r²SCAN+rVV10": 0.78, "optB88-vdW": 0.71, "RPBE": 0.79}}, {"step": "SiCl* → Cl* + Si*", "times": "3", "rev-vdW-DF2": [-1.47, 0.06, 11.9, 12.0, 12.0], "r²SCAN+rVV10": [-1.6, 0.08, 11.6, 11.8, 11.9], "optB88-vdW": [-1.46, 0.03, 12.1, 12.2, 12.2], "RPBE": [-1.27, 0.06, 11.9, 12.0, 12.0], "bonds_at_the_saddle": "Si–Cl 2.59 Å", "log10_prefactor": 12.5}, {"step": "TiI* → Ti* + I*", "times": "20/3", "rev-vdW-DF2": [-0.4, 0.1, 11.2, 11.4, 11.5], "r²SCAN+rVV10": [-0.4, 0.12, 11.0, 11.2, 11.4], "optB88-vdW": [-0.36, 0.11, 11.1, 11.3, 11.4], "RPBE": [-0.2, 0.17, 10.5, 10.8, 11.0], "bonds_at_the_saddle": "Ti–I 2.94 Å", "log10_prefactor": 12.3}, {"step": "SiCl3* + I* → SiCl3I*, with no saddle by assumption", "times": "20", "note": "Many starts of SiCl3I* fell apart as they relaxed on the learned potential PET-MAD, so the simulation lets it split and rejoin with no saddle, beside any path that has one. DFT didn't test that.", "reaction_energy_eV": {"rev-vdW-DF2": 2.48, "r²SCAN+rVV10": 2.68, "optB88-vdW": 2.41, "RPBE": 2.28}}, {"step": "SiCl3I* → SiCl3I(g)", "times": "20", "rev-vdW-DF2": [2.61, 2.61, -10.2, -5.5, -2.3], "r²SCAN+rVV10": [2.59, 2.59, -9.9, -5.3, -2.1], "optB88-vdW": [2.61, 2.61, -10.2, -5.5, -2.3], "RPBE": [1.11, 1.11, 5.7, 7.6, 8.9], "log10_prefactor": 17.4}, {"step": "Ti* → Ti(s)", "times": "20/3", "reaction_energy_eV": {"rev-vdW-DF2": 0.0, "r²SCAN+rVV10": -0.03, "optB88-vdW": -0.03, "RPBE": 0.03}}, {"step": "Ti(s) + Si* → TiSi(s)", "times": "20/3", "reaction_energy_eV": {"rev-vdW-DF2": -1.29, "r²SCAN+rVV10": -1.45, "optB88-vdW": -1.22, "RPBE": -1.39}}, {"step": "5/2 TiSi(s) → 1/2 Ti5Si3(s) + Si*", "times": "8/3", "reaction_energy_eV": {"rev-vdW-DF2": 0.51, "r²SCAN+rVV10": 0.6, "optB88-vdW": 0.47, "RPBE": 0.6}}]}, {"dose": "H2", "sum": "16 H2(g) + 32 Cl* → 32 HCl(g)", "steps": [{"step": "H2(g) → H2*", "times": "16", "rev-vdW-DF2": [-0.38, 0.0, 5.8, 5.7, 5.7], "r²SCAN+rVV10": [-0.42, 0.0, 5.8, 5.7, 5.7], "optB88-vdW": [-0.36, 0.0, 5.8, 5.7, 5.7], "RPBE": [-0.17, 0.0, 5.6, 5.5, 5.4]}, {"step": "H2* → 2 H*", "times": "16", "rev-vdW-DF2": [-2.3, 0.1, 11.6, 11.7, 11.8], "r²SCAN+rVV10": [-2.49, 0.1, 11.6, 11.8, 11.9], "optB88-vdW": [-2.28, 0.12, 11.4, 11.6, 11.7], "RPBE": [-2.16, 0.12, 11.4, 11.6, 11.7], "bonds_at_the_saddle": "H–H 0.84 Å", "log10_prefactor": 12.7}, {"step": "Cl* + H* → HCl*", "times": "32", "rev-vdW-DF2": [3.69, 3.7, -25.0, -18.0, -13.1], "r²SCAN+rVV10": [3.88, 3.89, -27.0, -19.7, -14.6], "optB88-vdW": [3.68, 3.69, -24.8, -17.9, -13.1], "RPBE": [3.33, 3.34, -21.1, -14.9, -10.5], "bonds_at_the_saddle": "Cl–H 1.31 Å", "log10_prefactor": 14.5}, {"step": "HCl* → HCl(g)", "times": "32", "rev-vdW-DF2": [0.48, 0.48, 9.7, 10.4, 10.9], "r²SCAN+rVV10": [0.53, 0.53, 9.2, 10.0, 10.6], "optB88-vdW": [0.49, 0.49, 9.6, 10.4, 10.9], "RPBE": [0.08, 0.08, 13.0, 13.1, 13.1], "log10_prefactor": 14.7}]}]}, "competing_reactions": {"fastest_steps_of_each_reactant_and_ligand": {"TiI4*": [{"step": "TiI4* → TiI3* + I*", "note": "Its lowest proposed path had no saddle. Any further barrier is the height of a pose on that path over the lowest one. In DFT further bonds parted beyond its top.", "rev-vdW-DF2": [-2.18, 0.0, 13.0, 12.9, 12.8], "r²SCAN+rVV10": [-2.31, 0.0, 13.0, 13.1, 13.1], "optB88-vdW": [-2.14, 0.0, 13.0, 12.9, 12.8], "RPBE": [-2.34, 0.0, 12.8, 12.7, 12.6], "log10_prefactor": 12.9}, {"step": "TiI4* + Si* → TiI3* + SiI*", "note": "Its top isn't a converged saddle, but is held where a learned potential's was.", "rev-vdW-DF2": [-0.79, 0.57, 6.3, 7.3, 8.1], "r²SCAN+rVV10": [-0.81, 0.61, 5.9, 7.0, 7.8], "optB88-vdW": [-0.76, 0.49, 7.2, 8.1, 8.7], "RPBE": [-1.14, 0.44, 7.7, 8.5, 9.1], "log10_prefactor": 12.4}, {"step": "TiI4* + SiCl3* → TiI3* + SiCl3I*", "rev-vdW-DF2": [0.3, 1.58, -4.3, -1.4, 0.7], "r²SCAN+rVV10": [0.36, 1.72, -5.8, -2.6, -0.4], "optB88-vdW": [0.27, 1.51, -3.5, -0.7, 1.2], "RPBE": [-0.06, 1.65, -5.1, -2.0, 0.1], "bonds_at_the_saddle": "Ti–I 3.81 Å, I–Si 2.65 Å", "log10_prefactor": 12.5}, {"step": "TiI4* → TiI4(g)", "rev-vdW-DF2": [3.63, 3.63, -20.2, -13.7, -9.1], "r²SCAN+rVV10": [3.75, 3.75, -21.4, -14.7, -9.9], "optB88-vdW": [3.55, 3.55, -19.3, -12.9, -8.5], "RPBE": [1.66, 1.66, 0.8, 3.7, 5.7], "log10_prefactor": 18.3}], "SiCl4*": [{"step": "SiCl4* → SiCl3* + Cl*", "values": "as above"}, {"step": "SiCl4* → SiCl4(g)", "rev-vdW-DF2": [2.35, 2.35, -8.3, -4.1, -1.2], "r²SCAN+rVV10": [2.31, 2.31, -7.9, -3.8, -0.9], "optB88-vdW": [2.35, 2.35, -8.2, -4.1, -1.1], "RPBE": [0.93, 0.93, 6.8, 8.4, 9.4], "log10_prefactor": 16.6}], "H2*": [{"step": "H2* → 2 H*", "values": "as above"}, {"step": "H2* → H2(g)", "rev-vdW-DF2": [0.38, 0.38, 10.9, 11.4, 11.8], "r²SCAN+rVV10": [0.42, 0.42, 10.5, 11.1, 11.5], "optB88-vdW": [0.36, 0.36, 11.2, 11.7, 12.0], "RPBE": [0.17, 0.17, 13.0, 13.1, 13.1], "log10_prefactor": 14.8}, {"step": "H2* + I* → HI* + H*", "rev-vdW-DF2": [1.14, 2.69, -15.5, -10.7, -7.4], "r²SCAN+rVV10": [1.2, 2.86, -17.3, -12.2, -8.6], "optB88-vdW": [1.17, 2.71, -15.7, -10.9, -7.5], "RPBE": [1.14, 2.65, -15.1, -10.4, -7.1], "bonds_at_the_saddle": "H–H 1.93 Å, H–I 1.78 Å", "log10_prefactor": 12.9}]}, "the_precursor_alone": {"about": "One dose and purge of the precursor on the clean face at 400 °C, in rev-vdW-DF2's simulation.", "gases_given_off_less_taken_up_per_nm2": {"TiI3(g)": 7.5, "TiI4(g)": -7.5}, "left_on_each_nm2": {"SiI2*": 0.13}, "doubt": "For its gases to leave at 400 °C, the model's crowding has to weaken their binding: TiI3's by at least 2.3 eV. On a real face they may stay, or react in another way.", "one_of_its_routes": "4/15 Ti5Si3(s) + TiI4(g) → 1/5 Ti5Si4(s) + 4/3 TiI3(g)", "steps": [{"step": "TiI4(g) → TiI4*", "values": "as above"}, {"step": "TiI4* → TiI3* + I*, with no saddle by assumption", "values": "as above"}, {"step": "TiI3* → TiI3(g)", "times": "4/3", "rev-vdW-DF2": [4.95, 4.95, -33.7, -24.7, -18.4], "r²SCAN+rVV10": [4.9, 4.9, -33.2, -24.3, -18.1], "optB88-vdW": [4.84, 4.84, -32.5, -23.7, -17.6], "RPBE": [3.4, 3.4, -17.2, -11.1, -6.8], "log10_prefactor": 18.8}, {"step": "TiI2* + I* → TiI3*", "times": "1/3", "values": "as above"}, {"step": "1/2 TiSi2(s) → 1/2 Ti(s) + Si*", "times": "2/3", "reaction_energy_eV": {"rev-vdW-DF2": 0.57, "r²SCAN+rVV10": 0.64, "optB88-vdW": 0.48, "RPBE": 0.68}}, {"step": "Ti(s) → Ti*", "times": "1/3", "values": "as above"}, {"step": "Ti* + I* → TiI*", "times": "1/3", "values": "as above"}, {"step": "TiI* + I* → TiI2*", "times": "1/3", "values": "as above"}, {"step": "Ti5Si3(s) + Si* → Ti5Si4(s)", "times": "1/5", "values": "as above"}, {"step": "1/7 Ti5Si3(s) + Si* → 5/7 TiSi2(s)", "times": "7/15", "reaction_energy_eV": {"rev-vdW-DF2": -0.04, "r²SCAN+rVV10": -0.05, "optB88-vdW": 0.05, "RPBE": -0.16}}]}, "by_thermodynamics": {"about": "Each reactant's most favourable overall reaction by itself or with the film, whatever its rate, among the calculated solids and this network's gases, by rev-vdW-DF2's free energy at 300 °C.", "TiI4": "none", "SiCl4": {"reaction": "13/5 Ti5Si3(s) + SiCl4(g) → 11/5 Ti5Si4(s) + 2 TiCl2(s)", "electronic energy, and free energy at 200, 300 and 400 °C with each gas at 1 bar, in eV": {"rev-vdW-DF2": [-3.68, -2.5, -2.27, -2.05], "r²SCAN+rVV10": [-3.76, -2.58, -2.35, -2.12], "optB88-vdW": [-3.99, -2.81, -2.58, -2.36], "RPBE": [-1.51, -0.33, -0.11, 0.12]}, "agreement": "The functionals agree on the sign at 300 °C, where they differ by up to 2.47 eV, or 135% of its mean size."}, "H2": "none"}, "decomposition_in_the_gas": {"method": "Single points in Gaussian bases in our DFT code, on PBE0-D3(BJ) structures, for the single steps that a search with the learned potential OrbMol-v2 found likeliest. Saddles have transition-state theory's rates, and bonds that break without one a ceiling, from rejoining at every collision. The rates are for 10 Pa of the vapour in 100 Pa of N2, and are forward ones alone, so less is lost where the products rejoin. Surfaces, chains and routes of several steps aren't counted, and can be far faster. Against 5 measured rates of silanes' and aluminium alkyls' eliminations at high pressure, the rates were off by a mean factor of 18.1 in ωB97M-V, 19.8 in PBE0-D3(BJ) and 86.0 in r²SCAN-D4. As free-energy barriers, in ωB97M-V, 8 differences between them of over 0.2 eV (0.68 on average) were 29% off, and 100% had the right sign. So ωB97M-V missed our pass mark (tenfold, with differences under 50% off and 85% right in sign). No transition metal's rate was checked, nor the slowing at low pressure. These rates aren't in the simulation.", "TiI4": {"fastest_at_400_°C": "TiI4 → TiI3 + I", "doubts": ["Some of these results are doubtful; see the notes after them."], "log10 of a ceiling on the calculated channels' forward rate per second at 200, 300 and 400 °C": {"ωB97M-V": [-5.8, -2.7, -0.6], "PBE0-D3(BJ)": [-9.5, -5.7, -3.1], "r²SCAN-D4": [-12.3, -7.9, -4.9], "ωB97M(2)": [-12.8, -8.3, -5.2], "CCSD(T)": [-11.4, -7.2, -4.3]}, "notes_on_the_results": {"doubts": ["ωB97M-V's energy of TiI4 → TiI3 + I is 59 kJ/mol below CCSD(T)'s 280 (both electronic), so the main value is unsure."]}}, "SiCl4": {"fastest_at_400_°C": "SiCl4 → SiCl3 + Cl", "log10 of a ceiling on the calculated channels' forward rate per second at 200, 300 and 400 °C": {"ωB97M-V": [-33.7, -25.2, -19.3], "PBE0-D3(BJ)": [-31.8, -23.6, -18.0], "r²SCAN-D4": [-31.6, -23.5, -17.9], "ωB97M(2)": [-33.3, -24.9, -19.1], "CCSD(T)": [-32.7, -24.4, -18.6]}}, "H2": {"fastest_at_400_°C": "H2 → 2 H", "log10 of a ceiling on the calculated channels' forward rate per second at 200, 300 and 400 °C": {"ωB97M-V": [-39.8, -31.6, -25.8], "PBE0-D3(BJ)": [-38.0, -30.1, -24.5], "r²SCAN-D4": [-39.4, -31.3, -25.6], "ωB97M(2)": [-39.8, -31.6, -25.8], "CCSD(T)": [-40.2, -31.9, -26.1]}}}}, "simulated_growth": {"about": "Simulated every 25 °C. Growth is the metal's atoms a nm² in the last cycle, and counts from 0.15. It's unlimited, as in chemical vapour deposition, if it's over 30 or if a dose of the precursor by itself still deposits over a quarter as much after 200 to 1,900 s of it, on the shared steps, which lack any traps or routes that this cycle's add. That deposit may then still be changing, by tenfold or more. What one reactant deposits otherwise is named at about that share, and etching is a net loss of the metal. Such rates assume an endless supply of gas. Self-limited growth needn't be saturated, since the cycle may clear the residues that stop a reactant by itself. A window is where growth is self-limited, the metal's share of the deposit is within 9 at.% of the film's, the precursor doesn't go on depositing with its residues, and no foreign solid is named. One is named only if it's favoured at the end of every dose (in unlimited growth, of the precursor's), among the elements and the incomplete set of compounds, nearly all binary, that were calculated. The face also has to hold over one atom a nm² of each of its foreign elements, even if only in whole ligands, so a solid may be favoured within a window too. Of several, the one that gains most for each of its atoms is named, though another may be more stable. All four functionals put every checked deposition from a halide, a carbonyl or RuO4 too far uphill, by about half of its enthalpy's mean size, so a lack of growth, or etching, may be false even where they agree.", "doubt": "In optB88-vdW the equations couldn't be integrated at some temperatures up to 400 °C, which count as giving no growth. In rev-vdW-DF2 at 350 to 400 °C a dose converts or removes nearly all of the main solid in the one layer within reach, so with a deeper reach it might go on.", "rev-vdW-DF2": {"outcomes": {"50 °C": "no growth of Ti5Si3", "75 to 150 °C": "no growth of Ti5Si3, with solid TiCl3 favoured", "175 to 200 °C": "no growth of Ti5Si3", "225 to 325 °C": "etching", "350 to 650 °C": "etching; a dose converts or removes nearly all of the main solid within reach, so the amounts may depend on that assumed depth"}, "°C": [100, 150, 200, 250, 300, 350, 400], "Ti in a cycle": [0, 0, -0.096, -0.3, -0.33, -5.1, -9.4], "Si in a cycle": [0, 0, -0.058, -0.18, -3.0, -5.6], "Ti from the precursor alone": [0, 0, 0, -0.005, -0.064, -0.021, "etches all within reach"], "at_200_°C_where_the_cycles_give_no_growth": {"left_on_each_nm2": {"H*": 3.4, "TiI3*": 2.5, "SiCl3*": 1.4, "SiCl2*": 1.1}}}, "r²SCAN+rVV10": {"°C": [100, 150, 200, 250, 300, 350, 400], "Ti in a cycle": [0, 0, -0.035, -0.43, -0.41, -1.3], "Si in a cycle": [0, 0, -0.021, -0.26, -0.25, -0.75], "Ti from the precursor alone": [0, 0, 0, -0.0075, -0.098, "etches all within reach", "etches all within reach"]}, "optB88-vdW": {"outcomes": {"50 to 200 °C": "no growth of Ti5Si3, with solid TiCl3 favoured", "225 to 300 °C": "etching", "325 °C": "etching; a dose converts or removes nearly all of the main solid within reach, so the amounts may depend on that assumed depth", "350 °C": "the equations couldn't be integrated", "375 to 650 °C": "etching; a dose converts or removes nearly all of the main solid within reach, so the amounts may depend on that assumed depth"}, "°C": [100, 150, 200, 250, 300, 400], "Ti in a cycle": [0, -0.0053, -0.11, -0.3, -1.3, -9.4], "Si in a cycle": [0, 0, -0.065, -0.18, -0.77, -5.6], "Ti from the precursor alone": [0, 0, 0, -0.009, -0.031, "etches all within reach"], "still_changing_in_the_last_cycle": "150 °C", "at_200_°C_where_the_cycles_give_no_growth": {"left_on_each_nm2": {"H*": 3.0, "SiCl2*": 1.8, "SiCl3*": 1.1}}}, "RPBE": {"outcomes": {"50 to 250 °C": "no growth of Ti5Si3", "275 to 350 °C": "etching", "375 to 650 °C": "etching; a dose converts or removes nearly all of the main solid within reach, so the amounts may depend on that assumed depth"}, "°C": [100, 150, 200, 250, 300, 350, 400], "Ti in a cycle": [0, 0, -0.018, -0.046, -0.41, -2.5, -9.4], "Si in a cycle": [0, 0, 0.011, -0.028, -0.25, -1.5, -5.6], "Ti from the precursor alone": [0, 0, 0, "etches all within reach", "etches all within reach", "etches all within reach", "etches all within reach"], "still_changing_in_the_last_cycle": "200 °C", "at_250_°C_where_the_cycles_give_no_growth": {"left_on_each_nm2": {"Si*": 2.8, "Cl*": 2.3, "H*": 2.2, "I*": 2.1}}}, "rev-vdW-DF2, if every adsorbate crowds every other": {"50 to 75 °C": "no growth of Ti5Si3", "100 to 175 °C": "no growth of Ti5Si3, with solid TiCl3 favoured", "200 to 300 °C": "no growth of Ti5Si3", "325 to 650 °C": "etching; a dose converts or removes nearly all of the main solid within reach, so the amounts may depend on that assumed depth"}, "rev-vdW-DF2, if a metal atom can join or leave the film with one halogen, as at a kink": {"50 °C": "no growth of Ti5Si3", "75 to 150 °C": "no growth of Ti5Si3, with solid TiCl3 favoured", "175 to 200 °C": "no growth of Ti5Si3", "225 to 325 °C": "etching", "350 °C": "etching; a dose converts or removes nearly all of the main solid within reach, so the amounts may depend on that assumed depth", "375 to 400 °C": "the equations couldn't be integrated", "425 to 650 °C": "etching; a dose converts or removes nearly all of the main solid within reach, so the amounts may depend on that assumed depth"}}, "one_simulated_cycle": {"about": "Cycle 6 of rev-vdW-DF2's simulation at 400 °C, on each nm². Only the largest amounts are given.", "doses": [{"dose": "TiI4", "gases_given_off_less_taken_up": {"TiI4(g)": -3.3, "TiI3(g)": 2.3, "I2(g)": 0.57, "TiCl4(g)": 0.32, "I(g)": 0.0057}, "left_after_its_purge": {"TiI3*": 2.4, "H*": 2.1, "Cl*": 1.9, "TiCl3*": 0.97}, "change_in_solids": {"Ti5Si3(s)": -1.9, "TiSi(s)": 1.3, "Ti5Si4(s)": 1.1}}, {"dose": "SiCl4", "gases_given_off_less_taken_up": {"SiCl2(g)": 29, "SiCl4(g)": -29, "TiCl4(g)": 10, "SiCl3I(g)": 5.0, "SiHCl3(g)": 0.047}, "left_after_its_purge": {"Cl*": 6.1, "I*": 2.1, "H*": 2.1}, "change_in_solids": {"TiSi(s)": -1.3, "Ti5Si4(s)": -1.1}}, {"dose": "H2", "gases_given_off_less_taken_up": {"H2(g)": -0.029}, "left_after_its_purge": {"Cl*": 6.1, "H*": 2.1, "I*": 2.1}, "change_in_solids": {}}]}, "simulated_window_up_to_400_°C": {"rev-vdW-DF2": "none", "r²SCAN+rVV10": "none", "optB88-vdW": "none", "RPBE": "none", "agreement": "No functional has one.", "rev-vdW-DF2, if every adsorbate crowds every other": "none", "rev-vdW-DF2, if the steps whose tops weren't found have no barrier": "none", "rev-vdW-DF2, if a metal atom can join or leave the film with one halogen, as at a kink": "none"}}